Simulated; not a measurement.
{"title": "The residual resistivity of TaN (rock salt) with vacancies on sites of N, 5.8 for each 100 of all its sites, which is 12% of its N sites", "composition, at.%": {"Ta": 53.1, "N": 46.9}, "the perfect crystal": "TaN (rock salt), Fm-3m (225)", "series": ["The residual resistivity of TaN (rock salt) with vacancies on sites of N", "The residual resistivity of TaN (rock salt) with defects, about 6 for each 100 of all the crystal's sites", "The residual resistivity of nitrides with vacancies on sites of N, about 6 for each 100 of all the crystal's sites"], "method": "The Kubo–Greenwood formula, summed by our own script on the levels and velocities of plane-wave PAW DFT in VASP 6.6.1, in r²SCAN, PBEsol and LDA, all on structures that PBEsol relaxed at 520 eV on 2×2×2 k-points. Each method has one self-consistent run on each cell, on 8 other inequivalent k-points, at 400 eV, with a Gaussian smearing of 0.1 eV and the PBE PAW datasets N and Ta. The runs have no spin, and no moments were tried. A periodic cell conducts perfectly by itself, so each one's conductivity, as a mean over directions, was summed with an added scattering rate η of 0.1 to 0.5 eV (a Lorentzian's half width), and fitted to 1/(ρ + aη) + cη. The result is the cells' mean ρ, and the extrapolation is our own. The atoms are at rest, so it leaves out phonons, as well as grain boundaries, surfaces, spin–orbit coupling and localisation beyond the cell.", "structures found by": "Three supercells of different shapes each had 104 Ta and 104 N sites. In each, 12 random N atoms were taken out. Each cell was shaken and relaxed on the learned potential PET-MAD, and PBEsol then relaxed its atoms and its cell. The disorder is frozen in, and wasn't annealed. We didn't calculate whether the crystal would hold so much, or would hold it in this form, so a real film may instead have other defects, clusters or a second phase.", "our tests": "We compared about 680 of our results with about 3 defects for each 100 sites, in PBEsol, with the dilute limit by another method and program, which they needn't match exactly. In hosts with ample carriers, about 530 defects with no spin gave a median of 0.99 times that limit, with four fifths between 0.78 and 1.22 times, and all between 0.3 and 2.5. Another 70 weak scatterers, whose limit is under 5 µΩ·cm, gave 0.8 to 2.3 times, and 34 that were run with spin 0.2 to 1.9. In semimetals and other hosts with few carriers, 46 gave 0.1 to 3.3 times. That leaves out the cases that we call unresolved and ten whose guests lay in another place, and no larger amount was compared. The functionals share these errors, so their spread is no bound on them.", "lab check": "This method narrowly passed its lab check on crystals. r²SCAN (or PBEsol, for three with moments) was off by a factor of 1.32 on average, where our limit for passing is 1.35, against the measured residual resistivities of 21 crystals with 2 to 26% of vacancies or solutes. It gave 0.6 to 1.3 times the measured value, but 3.5 times for one nitride whose perfect crystal is unstable. It put in the right order all ten pairs that differ only in amount, and whose measured values differ by over 20%. None had interstitials or exchanged atoms, and none was of NiAl, TiN, Ru, Mo, Rh or Ir.", "doubts": ["Some of these results are doubtful; see the notes after them."], "the methods' range, as % of their mean": 11, "each element's rough share of the states at the Fermi level within the atoms' spheres, in r²SCAN, %": {"Ta": 88, "N": 12}, "the first cell": {"vectors, Å": [[10.898, 6.533, 0.003], [-6.533, 8.698, -6.556], [-4.344, 6.512, 10.902]], "atoms, Å": [["N", -2.2, 4.34, -0.04], ["N", -4.36, 10.83, -4.38], ["N", 6.54, 6.55, 2.14], ["N", 8.64, 8.7, 2.19], ["N", 0.08, 4.37, 2.2], ["N", 2.31, 11.04, -2.14], ["N", 4.37, 13.05, -2.15], ["N", -4.45, 8.65, -2.08], ["N", 0.05, 6.3, -0.12], ["N", 2.18, 8.72, -0.05], ["N", 4.29, 10.93, 0.02], ["N", -4.21, 6.44, -0.06], ["N", 2.15, 6.52, 2.22], ["N", 4.33, 8.46, 2.19], ["N", 6.57, 10.93, 2.2], ["N", -2.27, 6.45, 2.24], ["N", -4.36, 13.06, -2.11], ["N", 4.47, 6.56, 4.36], ["N", 6.49, 8.7, 4.29], ["N", -2.12, 4.3, 4.26], ["N", -2.12, 10.84, -2.17], ["N", 0.01, 13.02, -2.14], ["N", -6.54, 10.88, -2.36], ["N", -2.19, 8.77, -0.03], ["N", -0.07, 10.77, 0.0], ["N", 2.25, 13.06, 0.0], ["N", 4.36, 15.3, 0.05], ["N", -4.34, 10.8, 0.0], ["N", 0.03, 8.83, 2.25], ["N", 2.18, 10.9, 2.16], ["N", 4.22, 12.91, 2.15], ["N", -4.35, 8.85, 2.23], ["N", 0.05, 6.5, 4.21], ["N", 2.05, 8.68, 4.41], ["N", 4.48, 10.99, 4.37], ["N", -4.37, 6.51, 4.26], ["N", -4.46, 15.23, 0.0], ["N", 4.46, 8.67, 6.51], ["N", 6.46, 10.95, 6.67], ["N", -2.18, 6.51, 6.65], ["N", -2.15, 13.11, -0.1], ["N", -0.05, 15.27, -0.01], ["N", 2.29, 17.38, 0.09], ["N", -6.55, 13.1, 0.06], ["N", -2.18, 10.81, 2.17], ["N", 2.2, 15.28, 2.08], ["N", -6.53, 10.85, 2.1], ["N", 0.07, 10.84, 4.34], ["N", 2.14, 12.99, 4.45], ["N", 4.56, 15.33, 4.41], ["N", -4.41, 10.85, 4.34], ["N", 0.04, 8.72, 6.54], ["N", 2.01, 10.89, 6.52], ["N", 4.43, 13.01, 6.5], ["N", -4.41, 8.7, 6.6], ["N", -6.56, 15.26, 2.03], ["N", 4.44, 10.87, 8.71], ["N", -4.38, 6.49, 8.64], ["N", -2.13, 15.27, 2.14], ["N", -0.04, 17.31, 2.08], ["N", -8.58, 13.06, 2.04], ["N", 0.05, 15.28, 4.4], ["N", 2.14, 17.32, 4.51], ["N", -6.5, 13.05, 4.46], ["N", 0.04, 13.05, 6.52], ["N", 2.11, 15.21, 6.47], ["N", -6.45, 10.87, 6.51], ["N", -2.08, 8.68, 8.71], ["N", 0.03, 10.88, 8.75], ["N", 4.4, 15.21, 8.69], ["N", -0.04, 4.36, -2.21], ["N", -6.56, 17.36, 4.35], ["N", 6.57, 4.35, 0.01], ["N", -4.33, 15.24, 4.44], ["N", -2.13, 17.37, 4.38], ["N", 0.05, 19.68, 4.45], ["N", -8.68, 15.16, 4.45], ["N", -4.4, 13.0, 6.48], ["N", -2.14, 15.2, 6.44], ["N", 0.03, 17.39, 6.47], ["N", -4.43, 6.49, -4.44], ["N", 2.26, 6.57, -2.17], ["N", 4.29, 8.68, -2.08], ["N", -2.13, 6.49, -2.08], ["N", 2.18, 4.36, -0.08], ["N", 4.35, 6.53, 0.01], ["N", 6.61, 8.7, -0.02], ["N", -2.06, 8.82, -4.48], ["N", 0.02, 10.86, -4.45], ["N", 2.07, 13.05, -4.4], ["N", -6.44, 8.69, -4.35], ["N", -0.09, 8.7, -2.04], ["Ta", 6.54, 8.69, -2.19], ["Ta", -0.03, 0.12, -0.01], ["Ta", 2.03, 2.15, 0.0], ["Ta", 4.36, 4.34, 0.13], ["Ta", 6.59, 6.53, -0.07], ["Ta", 8.82, 8.65, -0.02], ["Ta", 0.07, 8.68, -4.25], ["Ta", 2.19, 10.88, -4.26], ["Ta", 4.28, 13.05, -4.32], ["Ta", -2.29, 4.34, -2.2], ["Ta", 0.05, 6.56, -2.25], ["Ta", 2.11, 8.8, -2.27], ["Ta", 4.52, 10.85, -2.18], ["Ta", 0.01, 4.1, -0.03], ["Ta", 2.13, 6.57, 0.07], ["Ta", 4.4, 8.74, 0.06], ["Ta", 6.5, 10.86, -0.08], ["Ta", -0.03, 2.15, 1.99], ["Ta", 2.32, 4.32, 2.18], ["Ta", 4.37, 6.27, 2.19], ["Ta", 6.43, 8.74, 2.13], ["Ta", -4.21, 8.66, -4.27], ["Ta", -2.16, 11.05, -4.39], ["Ta", -0.15, 13.04, -4.37], ["Ta", 2.21, 15.23, -4.35], ["Ta", -4.36, 6.36, -2.22], ["Ta", -2.26, 8.65, -2.29], ["Ta", 0.1, 10.82, -2.21], ["Ta", 2.19, 13.26, -2.23], ["Ta", 4.22, 15.25, -2.17], ["Ta", -2.04, 6.57, 0.07], ["Ta", -0.02, 8.53, 0.12], ["Ta", 2.08, 10.9, -0.05], ["Ta", 4.47, 13.11, 0.03], ["Ta", -2.1, 4.31, 2.1], ["Ta", -0.04, 6.57, 2.05], ["Ta", 2.21, 8.72, 2.17], ["Ta", 4.36, 10.71, 2.21], ["Ta", 0.01, 4.32, 4.43], ["Ta", 2.26, 6.53, 4.39], ["Ta", 4.3, 8.77, 4.31], ["Ta", 6.66, 10.86, 4.48], ["Ta", -4.34, 10.87, -2.2], ["Ta", -2.18, 13.04, -2.34], ["Ta", 0.17, 15.21, -2.19], ["Ta", 2.18, 17.28, -2.18], ["Ta", -4.36, 8.57, 0.08], ["Ta", -2.21, 11.0, 0.03], ["Ta", 0.02, 13.04, 0.13], ["Ta", 2.17, 15.23, -0.16], ["Ta", -4.48, 6.61, 2.11], ["Ta", -2.17, 8.62, 2.24], ["Ta", -0.02, 11.07, 2.19], ["Ta", 1.99, 13.08, 2.21], ["Ta", 4.37, 15.15, 2.27], ["Ta", -2.16, 6.58, 4.41], ["Ta", -0.2, 8.68, 4.38], ["Ta", 2.28, 10.84, 4.37], ["Ta", 4.33, 13.18, 4.27], ["Ta", -2.23, 4.29, 6.46], ["Ta", -0.07, 6.56, 6.39], ["Ta", 2.23, 8.73, 6.66], ["Ta", 4.24, 10.82, 6.54], ["Ta", -6.47, 10.94, -0.13], ["Ta", -4.34, 13.04, 0.15], ["Ta", -2.29, 15.22, -0.03], ["Ta", 0.13, 17.49, -0.09], ["Ta", -4.34, 11.06, 2.19], ["Ta", -2.16, 13.07, 2.14], ["Ta", 0.03, 15.08, 2.19], ["Ta", 2.17, 17.47, 2.29], ["Ta", -4.12, 8.69, 4.38], ["Ta", -2.18, 10.87, 4.31], ["Ta", -0.07, 13.04, 4.32], ["Ta", 2.29, 15.16, 4.29], ["Ta", -4.29, 6.57, 6.43], ["Ta", -2.17, 8.73, 6.53], ["Ta", -0.21, 10.88, 6.48], ["Ta", 2.23, 13.04, 6.69], ["Ta", 4.26, 15.18, 6.53], ["Ta", -2.19, 6.49, 8.84], ["Ta", 0.17, 8.71, 8.72], ["Ta", 2.2, 10.87, 8.7], ["Ta", 4.33, 13.03, 8.76], ["Ta", -6.36, 13.09, 2.24], ["Ta", -4.34, 15.27, 2.18], ["Ta", -2.27, 17.42, 2.16], ["Ta", 0.1, 19.53, 2.29], ["Ta", -6.61, 10.92, 4.3], ["Ta", -4.28, 13.05, 4.31], ["Ta", -2.17, 15.05, 4.29], ["Ta", 0.04, 17.5, 4.25], ["Ta", -4.15, 10.84, 6.5], ["Ta", -2.17, 12.98, 6.47], ["Ta", -0.02, 15.23, 6.65], ["Ta", 2.21, 17.37, 6.72], ["Ta", -4.33, 8.67, 8.86], ["Ta", -2.15, 10.87, 8.53], ["Ta", 0.17, 13.04, 8.7], ["Ta", -8.72, 12.96, 4.26], ["Ta", -6.47, 15.18, 4.23], ["Ta", -4.3, 17.39, 4.21], ["Ta", -2.12, 19.64, 4.34], ["Ta", -6.58, 13.13, 6.64]]}, "notes_on_the_results": {"doubts": ["The perfect crystal should give zero, but gives 15 µΩ·cm in r²SCAN, 14 µΩ·cm in PBEsol and 13 µΩ·cm in LDA, as the fit can take low transitions between a crystal's own bands for scattering, and a distorted host may truly scatter. This value may be too high by about as much.", "Even with no defects, the shaken crystal's atoms ended 0.14 Å (rms) from the sites that another functional gave, so the host is unstable, or its structure depends on the functional. Its own distortion is in these values and in the perfect crystal's.", "In a test in PBEsol, a small cell of this perfect crystal distorted by itself, so part of the value may come from the host's own distortion. "]}, "run_times": ["relaxations with the learned potential PET-MAD, and not DFT, 4 runs (196 to 208 atoms): 49 to 127 s each on 4 vCPUs (AMD EPYC, Intel Xeon).", "PBEsol relaxation, in VASP, 9 runs (196 to 208 atoms): 1,095 to 4,159 s each on 32 vCPUs (AMD EPYC, Intel Xeon).", "r²SCAN single point with optical matrix elements, in VASP, 6 runs (196 to 208 atoms): 1,002 to 2,055 s each on 32 vCPUs (AMD EPYC, Intel Xeon).", "PBEsol single point with optical matrix elements, in VASP, 6 runs (196 to 208 atoms): 845 to 1,381 s each on 32 vCPUs (AMD EPYC, Intel Xeon).", "LDA single point with optical matrix elements, in VASP, 6 runs (196 to 208 atoms): 778 to 1,294 s each on 32 vCPUs (AMD EPYC, Intel Xeon)."]}